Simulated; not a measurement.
{"formula": "HoFe4Al8", "space_group": "I4/mmm", "property": "surface energy and work function", "of": {"face": "(1 1 0)", "termination": "half a plane of Fe, with 2 Al at 0.98 Å beneath it as cut"}, "method": {"name": "r²SCAN on a slab", "program": "our DFT code", "known_error": "In our r²SCAN tests on four faces of Fe and Ni, work functions were 0.25 to 1.0 eV too low, and Fe's mean surface energy matched measurement; other magnets' are untested."}, "notes": ["The slab was started in the crystal's magnetic order, and no other was tried at the face.", "The surface stress is rough: in our test on one face of a metal, it went from 0.8 to 1.9 N/m with the mesh and the thickness.", "The moments are sizes, for each element's outermost atoms, however deep those lie. Each is within a sphere whose radius is about 0.4 of its atom's shortest bond, so a change in that bond at the face changes the value by that alone.", "The cut leaves half of one plane on each side, and a face that ends in a whole plane can have very different values.", "The cut breaks 32.6 Al–Al (2.76 to 3.17 Å), 26.1 Fe–Al (2.52 to 2.63 Å) and 6.5 Ho–Fe (3.32 Å) bonds per nm², for the two new faces together.", "The slab is bare and stoichiometric. A learned potential (PET-OMat) chose its cut and starting positions, from which r²SCAN relaxed it. A reconstruction may have been missed, and no other thickness was tried.", "The remaining notes are on the crystal's structure and ground state.", "Ho is calculated as trivalent, with its 4f electrons held in the core, so their moment and levels are left out. Its PAW file is pslibrary's, regenerated with an added f projector that was set by agreement with VASP.", "r²SCAN can give a metal moments that are too large, or that the real one lacks, and can choose the wrong order."], "values": {"surface_energy_J_per_m2": 2.02, "work_function_eV": 4.23, "tensile_surface_stress_averaged_over_directions_N_per_m": 0.8, "outer_atoms_move_out_from_slab_middle_A": {"Fe": -0.15}, "moment_within_spheres_of_topmost_atoms_μB": {"Fe": 2.75}, "their_moment_within_spheres_in_the_crystal_μB": {"Fe": 1.99}}, "structure": {"cell": {"a": 8.696, "c": 4.993}, "sites": [["Ho", "2a", 0, 0, 0], ["Fe", "8f", 0.25, 0.25, 0.25], ["Al", "8i", 0.3411, 0, 0], ["Al", "8j", 0.2781, 0.5, 0]], "relaxed_in": "r²SCAN", "starting_structure": "a calculated one from the Materials Project", "slab": {"atoms": 52, "thickness_A": 12.3, "surface_cell": {"a": 4.99, "b": 12.3, "gamma": 90.0}}}, "ground_state": {"method": "r²SCAN", "program": "our DFT code", "energy_above_hull_meV_per_atom": 0, "magnetic_order_without_4f_moments": "ferromagnetic"}, "notes_on_the_results": {"notes": ["Another cut of this face gives 2.0 J/m², as the mean of its two sides.", "Another cut of this face gives 2.06 J/m², as the mean of its two sides."]}, "run_times": {"this_property": ["The learned potential PET-OMat, first guess at the structure, which DFT may not use (13 atoms): 14 s on 4 vCPUs (AMD EPYC).", "The learned potential PET-OMat, screening and relaxations of candidate slabs, 3 runs (at most 96 atoms): from 56 s (1 face) to 3.1 min (12 faces) on 16 vCPUs (AMD EPYC), summing to 5.2 min.", "Our DFT code, r²SCAN relaxation in a fixed cell, 6 runs (spin-polarised, cell with vacuum): from 58 s (26 atoms, 64 k-points, 4 steps) to 3.3 min (39 atoms, 36 k-points, 7 steps) on 16 vCPUs (AMD EPYC), summing to 11 min.", "Our DFT code, r²SCAN single point, 10 runs (spin-polarised): from 19 s (13 atoms, 11×11×11 k-mesh) to 4.1 min (39 atoms, 81 k-points, cell with vacuum) on 16 vCPUs, summing to 18 min.", "Together these used 8.9 vCPU-hours.", "These runs were for 6 cuts of its faces together."]}}